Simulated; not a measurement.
{"formula": "Ti6Mo2Zn", "space_group": "C2/m", "property": "surface energy and work function", "of": {"face": "(0 0 1)", "termination": "half a plane of Zn, with Ti at 0.78 Å beneath it as cut"}, "method": {"name": "r²SCAN on a slab", "program": "dft", "known_error": "In our r²SCAN tests on four faces of Fe and Ni, work functions were 0.25 to 1.0 eV too low, and Fe's mean surface energy matched measurement; other magnets' are untested."}, "notes": ["The slab was started in the crystal's magnetic order, and no other was tried at the face.", "The surface stress is rough: in our test on one face of a metal, it went from 0.8 to 1.9 N/m with the mesh and the thickness.", "The moments are sizes, for each element's outermost atoms, however deep those lie. Each is within a sphere whose radius is about 0.4 of its atom's shortest bond, so a change in that bond at the face changes the value by that alone.", "The cut leaves half of one plane on each side, and a face that ends in a whole plane can have very different values.", "The cut breaks 32.3 Ti–Ti (2.74 to 3.44 Å) and 27.7 Ti–Zn (2.74 to 3.26 Å) bonds per nm², for the two new faces together.", "The slab is bare and stoichiometric. A learned potential (PET-OMat) chose its cut and starting positions, from which r²SCAN relaxed it. A reconstruction may have been missed, and no other thickness was tried.", "The remaining notes are on the crystal's structure and ground state.", "r²SCAN can give a metal moments that are too large, or that the real one lacks, and can choose the wrong order."], "structure": {"cell": {"a": 9.77, "b": 4.431, "c": 8.342, "beta": 125.5}, "sites": [["Ti", "4i", 0.0149, 0, 0.34], ["Ti", "4i", 0.3262, 0, 0.1148], ["Ti", "4i", 0.3236, 0, 0.7611], ["Mo", "4i", 0.3451, 0, 0.4505], ["Zn", "2a", 0, 0, 0]], "relaxed_in": "r²SCAN", "starting_structure": "a calculated one from the Alexandria database", "slab": {"atoms": 36, "thickness_A": 13.6, "surface_cell": {"a": 4.43, "b": 9.77, "gamma": 90.0}}}, "values": {"surface_energy_J_per_m2": 1.86, "work_function_eV": 3.76, "tensile_surface_stress_averaged_over_directions_N_per_m": 1.2, "outer_atoms_move_out_from_slab_middle_A": {"Zn": -0.11}, "moment_within_spheres_of_topmost_atoms_μB": {"Ti": {"least": 0.68, "greatest": 1.1}}, "their_moment_within_spheres_in_the_crystal_μB": {"Ti": 0.87}}, "ground_state": {"method": "r²SCAN", "program": "dft", "energy_above_hull_meV_per_atom": 27, "magnetic_order": "ferromagnetic"}, "notes_on_the_results": {"notes": ["Another cut of this face gives 1.85 J/m², as the mean of its two sides."]}, "run_times": {"this_property": ["The learned potential PET-OMat, first guess at the structure, which DFT may not use (9 atoms): 9 s on 4 vCPUs (Intel Xeon).", "The learned potential PET-OMat, screening and relaxations of candidate slabs, 3 runs (at most 96 atoms): from 24 s (1 face) to 2.9 min (19 faces) on 16 vCPUs, summing to 4.0 min.", "r²SCAN relaxation in a fixed cell, 4 runs (spin-polarised, cell with vacuum): from 46 s (18 atoms, 81 k-points, 5 steps) to 7.1 min (45 atoms, 27 k-points, 7 steps) on 16 vCPUs, summing to 11 min.", "r²SCAN single point, 8 runs (spin-polarised): from 60 s (18 atoms, 169 k-points, cell with vacuum) to 4.9 min (45 atoms, 52 k-points, cell with vacuum) on 16 vCPUs, summing to 21 min.", "Together these used 9.7 vCPU-hours.", "These runs were for 4 cuts of its faces together."]}}